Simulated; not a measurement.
{"formula": "K5PdAuO2", "space_group": "P4/mmm", "property": "band gap", "method": {"name": "HSE06, without phonons or spin–orbit coupling, but for the values that name the coupling", "program": "dft", "known_error": "We have no test on such crystals, and in our tests on nine compounds of Pd, Pt or Ir without moments, none an oxide, fluoride or chloride, HSE06 missed the measured gap by 0.3 eV on average, either way."}, "notes": ["The change that spin–orbit coupling makes to the gap is from HSE06 made self-consistent with it.", "The remaining notes are on the crystal's structure and ground state.", "The ground state's two gaps alone don't show whether spin–orbit coupling has inverted the bands."], "structure": {"cell": {"a": 5.229, "c": 9.108}, "sites": [["K", "1a", 0, 0, 0], ["K", "4i", 0, 0.5, 0.2873], ["Pd", "1b", 0, 0, 0.5], ["Au", "1c", 0.5, 0.5, 0], ["O", "2g", 0, 0, 0.275]], "relaxed_in": "r²SCAN+rVV10", "starting_structure": "a calculated one from the Alexandria database"}, "values": {"band_gap_eV": 1.03, "gap_type": "indirect", "valence_top_at": "R", "conduction_bottom_at": "X", "least_direct_gap_eV": 1.09, "least_direct_gap_at": "X", "band_gap_with_spin_orbit_eV": 0.91, "least_direct_gap_with_spin_orbit_eV": 1.0}, "ground_state": {"method": "r²SCAN+rVV10", "program": "dft", "energy_above_hull_meV_per_atom": 95, "band_gap_eV": 0.19, "band_gap_with_spin_orbit_eV": 0.11, "magnetic_order": "none"}, "run_times": {"this_property": ["HSE06 single point with band energies (9 atoms, 75 k-points, bands at 7 k-points): 28 s on 16 vCPUs (Intel Xeon).", "HSE06+SOC single point with band energies (9 atoms, 75 k-points, bands at 3 k-points): 2.2 min on 32 vCPUs (Intel Xeon).", "Together these used 77 vCPU-minutes."]}}